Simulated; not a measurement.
{"property": "core-level binding energies and their shifts (XPS)", "surface": "hydroxylated α-Al₂O₃(0001), with 15.3 bridging OH per nm²", "species": "SiH2I2 (diiodosilane), adsorbed whole. Its Si is bonded to 1 O of the surface. It accepts 4 hydrogen bonds.", "structure_from": "r²SCAN+rVV10 in our DFT code relaxed it, after a search with a learned potential. It's the lowest structure found in which the adsorbate stays whole, and its reactions, which may lead lower, weren't searched for. In that functional it lies at -0.75 eV from the clean slab and the free adsorbate.", "series": ["Core levels after adsorption of the disubstituted silanes, SiH2X2, on hydroxylated α-Al₂O₃(0001), with 15.3 bridging OH per nm², changing the group X", "Core levels after adsorption of SiH2I2 on hydroxylated crystalline oxides, changing the oxide", "Core levels after adsorption of SiH2I2 on the metals, nitrides and oxides that meet in selective deposition, changing the surface", "Core levels after adsorption of SiH2I2 on α-Al₂O₃(0001), changing how the surface is ended"], "slab": "The slab was cut from the bulk crystal, with 4 Al–O₃–Al layers, of which the lowest is held. Each outer Al was replaced by three H. Its back is bare and relaxed. Here its cell has 49 Al, 84 O, 23 H, Si and 2 I in all, on 1.37 nm², which makes 0.73 of the added species per nm².", "definition": "A binding energy is the energy that takes one electron out of that atom's core shell, with the other electrons relaxed and the nuclei held, as in the main line of an X-ray photoelectron spectrum (XPS). It counts from the clean face's vacuum level, with the substrate's own lines held where they are on the clean face, as spectra are aligned in practice. A measured spectrum counts from the sample's Fermi level, and so lies several eV lower, so it's the distances between the lines here, the substrate's included, that compare with one. A shift is this line less the other, so that a positive one is a higher binding energy. Its initial-state part is the change in the depth of the shell's Kohn–Sham level without a hole, and its final-state part is the rest, which is negative where the hole is better screened. Satellites, multiplets and vibrations are left out.", "method": "Plane-wave PAW DFT in VASP 6.6.1, in r²SCAN, HSE06 and PBEsol, all on that one structure, with a cutoff of 450 eV, real-space projectors, Gaussian smearing of 0.05 eV, the Γ point, and the Coulomb kernel cut off across the vacuum. The PAW files are Al_GW, O, H, Si_GW and I. Each energy is the difference of two self-consistent total energies, with and without the hole (ΔSCF). The hole is spherical and has no spin, and the rest of the core is frozen. The runs have no spin. The electron leaves the slab. Our own classical correction turns the thin slab, with a hole in every cell, into a thick solid with one hole. It treats the hole as a charge in a layered dielectric (after Komsa and Pasquarello, Phys. Rev. Lett. 110, 095505, 2013), whose permittivity is the slab's own answer to a field in r²SCAN. With a hole the bands' fillings are held, with few or no empty bands, so VASP's warnings of too few bands and of their order are expected. The energy is minimised until a step gains under 3 meV, or for at most 16 steps (twice, if those still gain over 30), in PBEsol from the ground state's orbitals, and then in each other functional from the last one's. That aims at the state which grows out of the ground state, though where the hole pulls an empty level down, electrons can drift into it. Charges are Bader's, from critic2, and count the hole's own. They're only a rough guide to a shift, since a hole makes its atom's basin swell, and the border between two atoms of one element moves easily. So a species' gain of Bader electrons overstates what the hole draws from the slab, most of all where its atom is bonded to the surface. A bond here is a distance within about 0.4 Å of the sum of two covalent radii.", "scale": "The calculation gives only differences, so each functional is made to match one measured line of each element, which no shift depends on: Si 2p3/2 at 107.1 eV in SiH4 gas (our estimate from the 107.3 eV that Ozaki et al., 2016 give for Si 2p, which we take for the doublet's centre); I 3d5/2 at 627.56 eV in HI gas (as given by Beach, 1985); O 1s at 539.9 eV in H2O gas (as given by Ozaki et al., 2016); Al 2p3/2 at 72.7 eV from the Fermi level in aluminium (as given by Preobrajenski et al., 2021), with HSE06 made to match r²SCAN on AlCl3 gas instead. ", "known_errors": "Our lab check was on OH, water and small molecules on oxides, half of them on TiO₂. r²SCAN missed 14 measured shifts between two lines of one element in one sample by 0.30 eV on average, or 11% of their mean size (HSE06 by 0.31 eV and PBEsol by 0.29 eV), and by 1.1 at most, and had the right sign in 14 of the 14 of 0.2 eV or more. It missed 4 distances between lines of unlike elements by 0.34 eV on average, or 0.16% (HSE06 by 0.26 eV and PBEsol by 0.53 eV), and by 0.5 at most. That met our own marks. It had no case like this one, with such a species on this sort of substrate, so these values' errors may be larger. The scale of Al is set in a metallic crystal, and carries over to other materials less well. On such scales r²SCAN's binding energies of gases were off from measurements by -0.1 to +0.1 eV for Sn, -1.2 to -0.3 eV for Ti, -1.1 to -0.3 eV for Cr, +0.3 to +0.4 eV for Fe and +0.2 to +0.9 eV for Co (at most 0.3%), and no other element was tested. A distance between such a line and another element's has that error too, and shifts between like compounds should be surer. On the molecules by which we chose the PAW files, r²SCAN's shifts differed on average from those of all-electron PySCF, whose whole core relaxes, by 0.18 eV for Si (7%; 6 molecules; 0.11 eV in the final-state part alone), 0.05 eV for I (1%; 3 molecules; 0.32 eV in the final-state part alone), 0.03 eV for O (2%; 8 molecules; 0.05 eV in the final-state part alone) and 0.15 eV for Al (6%; 6 molecules; 0.09 eV in the final-state part alone). In tests on a few insulators and semiconductors, a line moved by 0.03 eV on average and 0.16 at most with the holes twice as far apart, at the same coverage (21 holes, in PBEsol); by 0.03 eV on average and 0.10 at most with a thicker slab (9 holes, in PBEsol); by 0.01 eV on average and 0.08 at most with a finer k-mesh (15 holes, in PBEsol); by 0.03 eV on average and 0.13 at most with a cutoff of 600 eV and exact projectors (9 holes, in r²SCAN). Between our thin slabs of one compound, the distance of the substrate's own lines from each other varies by up to about 0.4 eV (0.7 in SrTiO₃). No shift of a surface species from a free molecule was checked against measurements, and such a one also has the error of the face's vacuum level. The lines are for this coverage, and include the field of the species in the other cells. In three PBEsol tests outside metals, a quarter of the coverage moved a line by 0.14 to 0.37 eV, or 14 to 27% of the species' change to the vacuum level. A line also depends on its structure: bonds 0.02 Å shorter moved one molecule's Hf 4f by 0.22 eV.", "substrate": {"about": "Its own lines are of a hole on one atom near the clean slab's middle, which is only 4 Å under its outermost atoms, moved by their initial-state shifts to the mean of that element's atoms there.", "binding_energy_eV": {"Al 2p3/2": {"r²SCAN": 77.52, "HSE06": 77.42, "PBEsol": 77.28}, "O 1s": {"r²SCAN": 534.24, "HSE06": 534.16, "PBEsol": 534.34}}, "standard_deviation_of_those_atoms'_levels_in_r²SCAN_eV": {"Al": 0.13, "O": 0.04}, "electronic_permittivity_in_the_slab's_middle_in_r²SCAN": 3.1, "change_of_the_vacuum_level_from_the_clean_face's_in_r²SCAN_eV": 1.47}, "lines": [{"line": "Si 2p3/2", "atom": "Si1", "which_is": "Si in SiH2I2, bonded to 2 H and 2 I, and to O of the surface", "atoms_like_it_with_itself": 1, "bond_lengths_ang": {"H": [1.47, 1.47], "I": [2.61, 2.75], "surface O": [1.76]}, "height_over_the_clean_face's_outermost_heavy_atom_ang": 2.0, "binding_energy_eV": {"r²SCAN": 105.9, "HSE06": 106.0, "PBEsol": 105.78}, "shifts": [{"from": "free SiH2I2's Si bonded to 2 H and 2 I", "eV": {"r²SCAN": -2.13, "HSE06": -2.08, "PBEsol": -2.18}, "initial-state_part_in_r²SCAN_eV": -1.27, "final-state_part_in_r²SCAN_eV": -0.86}], "in_r²SCAN": {"bader_charge_without_and_with_the_hole_e": [2.5, 1.62], "species'_gain_of_bader_electrons_with_the_hole": 0.25, "correction_for_the_hole's_images_already_included_eV": 2.52}}, {"line": "I 3d5/2", "atom": "I2", "which_is": "I in SiH2I2, bonded to Si", "atoms_like_it_with_itself": 2, "bond_lengths_ang": {"Si": [2.75]}, "hydrogen_bonds": ["accepted from O, 2.52 Å from the H", "accepted from O, 2.59 Å from the H"], "height_over_the_clean_face's_outermost_heavy_atom_ang": 3.2, "binding_energy_eV": {"r²SCAN": 623.28, "HSE06": 623.24, "PBEsol": 623.36}, "shifts": [{"from": "free SiH2I2's I bonded to Si", "eV": {"r²SCAN": -3.36, "HSE06": -3.4, "PBEsol": -3.29}, "initial-state_part_in_r²SCAN_eV": -2.24, "final-state_part_in_r²SCAN_eV": -1.12}], "in_r²SCAN": {"bader_charge_without_and_with_the_hole_e": [-0.59, 0.1], "species'_gain_of_bader_electrons_with_the_hole": 0.14, "range_of_the_like_atoms'_initial-state_shifts_from_this_one_eV": [0.0, 0.33], "correction_for_the_hole's_images_already_included_eV": 2.57}}, {"line": "O 1s", "atom": "O3", "which_is": "surface O bonded to H and Al, and to Si of the species", "atoms_like_it_with_itself": 1, "bond_lengths_ang": {"H": [1.0], "Al": [1.96], "species Si": [1.76]}, "hydrogen_bonds": ["donated to O, 1.93 Å from the H", "donated to O, 2.03 Å from the H"], "height_over_the_clean_face's_outermost_heavy_atom_ang": 0.3, "binding_energy_eV": {"r²SCAN": 536.89, "HSE06": 536.82, "PBEsol": 536.81}, "shifts": [{"from": "the substrate's own line", "eV": {"r²SCAN": 2.65, "HSE06": 2.66, "PBEsol": 2.47}, "initial-state_part_in_r²SCAN_eV": 2.41, "final-state_part_in_r²SCAN_eV": 0.24}], "in_r²SCAN": {"bader_charge_without_and_with_the_hole_e": [-1.56, -0.98], "correction_for_the_hole's_images_already_included_eV": 2.35}}], "agreement_of_the_functionals": {"shifts_whose_sign_they_agree_on": 3, "shifts_whose_sign_they_disagree_on": 0, "their_mean_span": "0.14 eV, or 5% of the shifts' mean size"}, "clean_face's_top_atoms'_binding_energies_in_r²SCAN_eV": ["O bonded to H and 2 Al, 0.0 Å deep: 535.89", "O bonded to 4 Al, 2.2 Å deep: 534.48"], "structure": {"about": "In Å, with z along the outward normal. The atoms with lines are numbered, and the rest of the species and the slab's nearest atoms follow.", "cell_ang": [[12.576, 0.0, 0.0], [-6.288, 10.891, 0.0], [0.0, 0.0, 20.0]], "atoms": ["Si1 0.00 0.00 0.00", "I2 -2.27 1.06 1.14", "O3 0.17 -0.01 -1.75", "H -0.74 -1.26 0.10", "H 0.54 1.35 0.19", "I 2.06 -1.02 1.23", "H 0.88 0.65 -1.97", "Al 0.38 -1.56 -2.93", "H -0.42 -2.92 -1.19", "H 1.16 2.86 -1.17", "Al -1.53 0.58 -3.34", "H -1.81 1.94 -1.17", "O -0.77 -2.63 -2.04", "H -2.58 -0.06 -1.18", "H 2.13 -1.91 -1.19", "O 1.01 2.67 -2.10", "O 2.80 0.47 -2.05", "O 1.92 -2.03 -2.12", "O -1.63 1.99 -2.12", "O 1.46 -0.55 -4.15", "O -2.60 -0.39 -2.09", "O -1.02 -1.02 -4.12", "H 3.08 0.20 -1.17", "O -0.26 1.67 -4.17", "H -2.90 -2.48 -1.98", "Al 3.08 -1.02 -3.25", "Al -0.53 3.16 -2.92"]}, "run_times": ["the ground state of a slab in VASP, in PBEsol and then r²SCAN and then HSE06, with its answer to a field (159 atoms): 1,020 s on 16 vCPUs (AMD EPYC).", "a core hole of a slab in VASP, in PBEsol and then r²SCAN and then HSE06, 3 runs (159 atoms): 738 to 921 s each on 16 vCPUs (AMD EPYC, Intel Xeon)."]}